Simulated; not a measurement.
{"formula": "RbNa5P2", "space_group": "Immm", "property": "effective masses", "method": {"name": "r²SCAN+rVV10 without spin–orbit coupling or phonons, as the bare bands' conductivity masses, averaged over each edge's carriers at 300 K", "program": "The DFT code and BoltzTraP2 26.3.1"}, "notes": ["A carrier's mass is the harmonic mean over directions.", "The distance to the next band is the least at one k-point, among the states within 0.1 eV of the edge.", "A density-of-states mass gives the effective density of states at 300 K, and can lie under the conductivity mass where a band isn't parabolic."], "caution": "Some of these results are doubtful; see the notes after them.", "values": {"electron_mass_mₑ": 0.15, "electron_masses_by_direction_mₑ": {"along a": 0.14, "along b": 0.15, "along c": 0.15}, "electron_density_of_states_mass_mₑ": 0.13, "effective_density_of_conduction_states_at_300_K_per_cm3": 1.2e+18, "conduction_bottom_at": "Γ", "distance_to_the_next_conduction_band_eV": 1.18, "hole_mass_mₑ": 1.1, "hole_masses_by_direction_mₑ": {"along a": 0.46, "along b": 2.4, "along c": 25}, "hole_density_of_states_mass_mₑ": 3.3, "effective_density_of_valence_states_at_300_K_per_cm3": 1.5e+20, "valence_top_at": "Γ", "distance_to_the_next_valence_band_eV": 0.0}, "structure": {"cell": {"a": 4.864, "b": 8.689, "c": 11.214}, "sites": [["Rb", "2a", 0, 0, 0], ["Na", "2d", 0.5, 0, 0.5], ["Na", "8l", 0, 0.1765, 0.3025], ["P", "4j", 0.5, 0, 0.2557]], "relaxed_in": "r²SCAN+rVV10", "starting_structure": "a calculated one from the Alexandria database"}, "ground_state": {"method": "r²SCAN+rVV10", "program": "dft", "energy_above_hull_meV_per_atom": 43, "magnetic_order": "none"}, "notes_on_the_results": {"notes": ["The gap of these bands, 0.29 eV, is well under HSE06's with spin–orbit coupling, 0.51, so a light band's mass is probably too light.", "The remaining notes are on the crystal's structure and ground state.", "In r²SCAN+rVV10, a gap as narrow as this crystal's is often half the real one, or less."], "on_the_method": {"known_error": "These bands' gap is far from HSE06's, which our tests don't cover, and a light band's mass can then be off by a factor of two or more."}}, "run_times": {"this_property": ["r²SCAN+rVV10 single point with band energies, 6 runs (8 atoms, 135 k-points): from 3 s (bands at 54 k-points) to 9 s (bands at 284 k-points) on 16 vCPUs, summing to 39 s.", "r²SCAN+rVV10 single point with band energies (8 atoms, 135 k-points, bands at 1 k-point): 6 s on 4 vCPUs (Intel Xeon).", "BoltzTraP2, band interpolation and Boltzmann transport (8 atoms, 5 bands, 808 irreducible k-points): 23 s on 4 vCPUs (AMD EPYC).", "Together these used 12 vCPU-minutes."]}}